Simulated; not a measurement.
{"formula": "LiCa2ScTe4", "space_group": "P2/m", "property": "electric field gradients and quadrupole couplings", "method": {"name": "r²SCAN+rVV10", "program": "dft", "known_error": "In our tests on 74 crystals, 83 quadrupole couplings of various elements lay typically 10% from the measured ones, and within 25% four times in five, though small ones can be far off."}, "notes": ["The gradients are for atoms at rest. Vzz is the tensor's principal value of largest size. A coupling is the size of eQVzz/h, for the isotope's tabulated quadrupole moment Q (Stone, IAEA, INDC(NDS)-0833, 2021). A site's number counts its element's sites in the structure's order.", "Spin–orbit coupling is left out, which can move the gradients at and beside Te. In our tests it moved some heavy elements' by next to nothing, and Bi's in Bi₂Se₃ by over half.", "The remaining notes are on the crystal's structure and ground state.", "Without spin–orbit coupling, a narrow gap in r²SCAN+rVV10 of a compound of Sb, Te, Hg or Tl can be too wide as well as too narrow.", "With spin–orbit coupling a gap in r²SCAN+rVV10 is usually too narrow, so it needn't be nearer the real one than the gap without."], "values": {"sites": {"Li": {"Vzz_1e21_V_per_m2": 0.023, "asymmetry": 0.16, "isotope": "7Li", "quadrupole_coupling_size_MHz": 0.023, "highest_NQR_line_MHz": 0.011}, "Ca1": {"Vzz_1e21_V_per_m2": -0.74, "asymmetry": 0.16, "isotope": "43Ca", "quadrupole_coupling_size_MHz": 0.732, "highest_NQR_line_MHz": 0.156}, "Ca2": {"Vzz_1e21_V_per_m2": 0.46, "asymmetry": 0.61, "isotope": "43Ca", "quadrupole_coupling_size_MHz": 0.456, "highest_NQR_line_MHz": 0.094}, "Sc": {"Vzz_1e21_V_per_m2": -1.82, "asymmetry": 0.07, "Vzz_axis": "towards a neighbouring Te", "isotope": "45Sc", "quadrupole_coupling_size_MHz": 9.68, "highest_NQR_line_MHz": 2.07}, "Te1": {"Vzz_1e21_V_per_m2": -12.5, "asymmetry": 0.13}, "Te2": {"Vzz_1e21_V_per_m2": 9.24, "asymmetry": 0.16}}}, "structure": {"cell": {"a": 7.463, "b": 4.329, "c": 7.487, "beta": 108.74}, "sites": [["Li", "1a", 0, 0, 0], ["Ca", "1e", 0.5, 0.5, 0], ["Ca", "1g", 0.5, 0, 0.5], ["Sc", "1f", 0, 0.5, 0.5], ["Te", "2m", 0.2285, 0, 0.7408], ["Te", "2n", 0.2319, 0.5, 0.2506]], "relaxed_in": "r²SCAN+rVV10", "starting_structure": "a calculated one from the Alexandria database"}, "ground_state": {"method": "r²SCAN+rVV10", "program": "dft", "energy_above_hull_meV_per_atom": 59, "magnetic_order": "none"}, "run_times": {"this_property": ["r²SCAN+rVV10 single point with electric field gradients (8 atoms, 168 k-points): 9 s on 4 vCPUs (AMD EPYC)."]}}